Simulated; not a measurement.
{"material": "amorphous Hf₅₉Si₄₁ oxide", "nominal_atomic_percent": {"Hf": 19.67, "O": 66.67, "Si": 13.67}, "how_its_cells_were_made": "The learned potential PET-MAD-S 1.6 cooled 6 melts of about 102 atoms (starting temperature 4200 to 4500 K) at 91 to 98 K/ps, with its pressure corrected to DFT's, to 45% of their starting temperature, and then to 300 K in a few ps. VASP, in r²SCAN+rVV10 without spin, then relaxed each glass's atoms and volume at 0 K. Springs kept the hot anions from pairing. So fast a quench leaves more disorder than a real glass has, and the composition may really crystallise or unmix.", "cell": "Number 1 of 6. One cell's values scatter about the glass's.", "atoms_in_the_cell": {"Hf": 20, "O": 68, "Si": 14}, "structure": {"method": "A learned potential's quench, last relaxed in r²SCAN+rVV10 by our DFT code.", "cubic_cell_side_angstrom": 10.698, "positions_angstrom": {"Hf": [[10.7, 4.98, 3.26], [6.55, 3.97, 7.8], [3.05, 4.23, 9.5], [7.61, 2.43, 3.42], [9.35, 5.9, 8.92], [3.8, 4.54, 3.92], [6.67, 9.96, 3.11], [6.07, 7.21, 7.63], [2.88, 9.92, 6.58], [1.42, 8.53, 3.63], [9.37, 3.32, 5.95], [10.2, 7.81, 0.97], [0.15, 9.26, 8.38], [1.09, 1.77, 8.28], [3.74, 9.6, 1.22], [9.16, 7.91, 5.82], [7.1, 8.35, 0.11], [1.5, 1.65, 4.82], [5.62, 4.37, 0.94], [2.99, 6.39, 1.24]], "O": [[9.86, 7.5, 7.72], [5.76, 9.2, 1.32], [2.92, 1.41, 6.4], [3.9, 3.65, 5.65], [0.02, 7.5, 4.57], [2.05, 4.74, 0.53], [0.19, 1.92, 6.53], [7.25, 3.68, 5.17], [1.53, 10.37, 5.04], [0.41, 8.76, 10.22], [7.58, 3.5, 1.53], [4.11, 7.34, 7.32], [10.43, 9.37, 2.5], [1.7, 10.58, 8.11], [8.59, 9.77, 0.02], [10.16, 0.51, 9.01], [6.02, 1.16, 4.33], [5.5, 8.73, 4.22], [6.78, 6.24, 1.1], [4.74, 0.34, 2.46], [1.0, 3.21, 9.77], [3.28, 2.05, 8.73], [4.41, 5.43, 10.42], [2.05, 5.1, 3.28], [8.3, 3.16, 7.6], [8.33, 1.66, 10.47], [3.0, 8.45, 5.1], [5.4, 3.09, 2.87], [1.77, 8.3, 7.48], [4.51, 4.05, 8.05], [10.61, 0.71, 0.78], [9.36, 4.1, 10.18], [4.39, 6.27, 4.65], [0.01, 3.91, 1.66], [4.77, 10.19, 7.09], [7.32, 0.21, 7.13], [1.98, 10.16, 2.22], [5.43, 2.1, 7.02], [6.98, 5.96, 3.72], [2.3, 5.94, 8.75], [3.4, 7.93, 2.79], [6.76, 3.7, 9.88], [8.67, 1.47, 5.23], [2.12, 3.57, 7.43], [9.27, 6.17, 2.32], [7.86, 8.22, 2.31], [1.98, 6.0, 6.24], [10.49, 4.71, 7.43], [3.21, 2.1, 3.72], [9.64, 9.84, 6.64], [3.32, 7.99, 0.19], [1.1, 7.15, 2.02], [6.19, 5.47, 6.37], [9.32, 3.59, 3.84], [7.85, 0.76, 2.48], [6.23, 8.46, 9.13], [0.71, 3.96, 5.18], [4.42, 2.79, 0.13], [7.36, 5.8, 8.51], [8.12, 9.66, 4.72], [7.27, 7.88, 6.32], [3.48, 0.27, 10.56], [8.8, 5.72, 5.58], [5.66, 0.88, 9.2], [8.73, 7.22, 10.34], [4.47, 5.4, 2.2], [0.11, 5.94, 10.4], [0.37, 1.28, 3.27]], "Si": [[2.6, 6.88, 7.49], [8.1, 3.22, 10.69], [0.45, 0.12, 2.16], [5.83, 0.59, 7.58], [7.27, 5.31, 5.17], [1.19, 4.65, 6.6], [3.82, 2.79, 7.02], [4.3, 1.45, 9.91], [4.74, 1.64, 3.4], [4.23, 7.79, 4.24], [9.38, 0.45, 10.46], [8.42, 0.02, 5.92], [7.7, 6.59, 2.4], [0.41, 4.36, 0.16]]}}, "density": {"method": "The volume that VASP's r²SCAN+rVV10 gave after the learned potential's quench.", "known_error": "It was 4% from the measured density (root mean square) in 45 oxide glasses and dense films.", "g_per_cm3": 6.85}, "thermal_conductivity": {"method": "Calculated by the harmonic theory of Allen and Feldman, in r²SCAN+rVV10 without spin, by our plane-wave PAW DFT code. That relaxed the cell's atoms again at its volume, to 0.003 eV/Å, and found its force constants by perturbation theory, at 500 eV and Γ. They were interpolated to 4×4×4 wavevectors, with the long-ranged forces of the Born charges. A mode's diffusivity sums its couplings to the others by the heat flux, and we gave that sum's delta function a Gaussian's standard deviation of 1.3 meV, which is four spacings of the lower half of the modes. The modes have Bose–Einstein statistics, and the structure is frozen at every temperature. Anharmonicity, the long free paths of sound waves, any electrons' heat and a film's interfaces are left out.", "known_error": "It usually reads low, and it failed its check on films. For about 55 bulk oxide glasses at room temperature, it gave a median 0.8 of the measured value, and 0.65 to 1.1 for eight in ten. About a quarter of those were measured as diffusivities, which we multiplied by our own heat capacities. For 19 oxide and nitride films the median was 0.8 too, but that range was 0.5 to 1.6, and it predicted the changes between one laboratory's films no better than assuming none. In–Zn and In–Ga–Zn oxides read 0.45 to 0.75, and no oxide of Hf or Zr could be checked. Other temperatures are nearly unchecked, and the cold values can be much lower still, as Si₃N₄'s was at 100 K.", "at_300_k_w_per_m_k": 0.677, "along_x_y_and_z_at_300_k_w_per_m_k": [0.729, 0.665, 0.636], "by_temperature_w_per_m_k": {"100 K": 0.331, "150 K": 0.457, "200 K": 0.552, "250 K": 0.623, "300 K": 0.677, "400 K": 0.748, "500 K": 0.791, "600 K": 0.818}}, "dielectric_response": {"method": "Perturbation theory in r²SCAN+rVV10 by our DFT code, on a shifted 2×2×2 mesh, with the ions' part from the harmonic modes at Γ. One soft mode can dominate that part in a cell.", "known_error": "These weren't themselves checked against measurements. In 356 oxide cells both constants were a median 2% above those of a method in VASP, whose static constant erred by about 25% against measured oxides. That one was 1.6 to 1.8 times too high for five of nine films with much La or Zr, and only 0.4 to 0.6 of the four highest measured constants, those of Nb₂O₅, SrTa₂O₆, LaLuO₃ and a bismuth borate.", "electronic_dielectric_constant": 3.6, "static_dielectric_constant": 14.1, "mean_born_charges_e": {"Hf": 4.85, "O": -2.16, "Si": 3.56}}, "run_times": ["r²SCAN+rVV10 relaxation, perturbation theory with a field and Allen–Feldman sums in our DFT code (102 atoms): 676 s on 16 vCPUs (AMD EPYC)."]}